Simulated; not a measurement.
{"formula": "Fe2ScF9", "space_group": "P-3m1", "property": "magnetic ground state among collinear orders", "method": {"name": "r²SCAN+U (U = 2.5 eV on Fe)", "program": "dft", "known_error": "On oxides and halides with a U in our tests, it told rightly whether a magnet has a net moment or is an antiferromagnet in 158 of 184, missed measured ordered moments by 0.3 μB on average, and gave an order to 10 of 11 that really have none. Its competing phases and elements may have used one too. Put on one zero, their energies agreed within 0.13 meV per atom in nine of ten, but about one magnetic run in fifty ended in another state."}, "notes": ["The moments are spins alone, and a site's is that within a sphere whose radius is about 0.4 of its atom's shortest bond.", "A label such as F2 counts that element's sites, in the structure's order.", "In our tests on five chlorides and bromides, the gap in r²SCAN with a U was up to 1.5 eV too narrow. We have tested no fluoride, whose gap may be several eV too narrow."], "caution": "Some of these results are doubtful; see the notes after them.", "values": {"magnetic_order": "antiferromagnetic", "kind_of_order_is_decided_in_this_method": true, "net_moment_μB_per_formula_unit": 0.0, "site_moments_μB": {"Fe": [4.1, -4.1], "F2": [0.08, -0.08]}, "list_of_orders": [{"order": "the ground state's order (spins opposed in all of the Fe–Fe pairs at 3.88 Å and all at 5.60 Å)", "energy_meV_per_magnetic_atom": -84}, {"order": "spins opposed in all of the Fe–Fe pairs at 3.88 Å and none at 5.60 Å", "energy_meV_per_magnetic_atom": -83}, {"order": "spins opposed in 2/3 of the Fe–Fe pairs at 3.88 Å and 1/3 at 5.60 Å", "energy_meV_per_magnetic_atom": -57}, {"order": "spins opposed in 2/3 of the Fe–Fe pairs at 3.88 Å and 2/3 at 5.60 Å", "energy_meV_per_magnetic_atom": -56}, {"order": "parallel spins", "energy_meV_per_magnetic_atom": 0}]}, "structure": {"cell": {"a": 5.535, "c": 6.786}, "sites": [["Fe", "2d", "1/3", "2/3", 0.3394], ["Sc", "1a", 0, 0, 0], ["F", "3f", 0.5, 0, 0.5], ["F", "6i", 0.1702, 0.8298, 0.1729]], "relaxed_in": "r²SCAN+U (U = 2.5 eV on Fe)", "starting_structure": "a calculated one, made by putting other elements into a structure from the Materials Project or the Crystallography Open Database and relaxing it with the learned potential PET-OMat"}, "ground_state": {"method": "r²SCAN+U", "program": "dft", "energy_above_hull_meV_per_atom": 12}, "notes_on_the_results": {"notes": ["By their coarse meshes of k-points, the list's energies can be several meV off.", "Spins are opposed in all of the Fe–Fe pairs at 3.87 Å and in none at 5.53 Å. The spins form alternating (001) layers, 2.2 to 4.6 Å apart. The pairs that F bridges at over 140° are Fe–F–Fe at 3.87 Å (180°), all opposed.", "This is the lowest state found from nine collinear starts. The list's distances and energies, per Fe, are from rougher runs with fewer k-points, on the structure relaxed from parallel spins. With the two compared states relaxed and with the full k-points, this state lies 85 meV per Fe below parallel spins. The list leaves out further states, from −30 up."]}}